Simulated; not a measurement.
{"subject": "A step of wet etching: the Si–O bond of Si(OSiH₃)₂F–OSiH₃, attacked in water by water, helped by HF, with 3 further water molecules", "context": "The cluster is a free molecule that stands for one site of SiO₂, with no lattice to hold it. The etchant is met in dilute HF. Clusters and etchants are crossed systematically, so this needn't be a workable etch, and one step's rate isn't a film's etch rate.", "cluster_smiles": "F[Si:1](O[SiH3])(O[SiH3])[O:2][SiH3]", "etchant_smiles": "[OH2:3].F", "numbered_atoms": "1 is the centre, 2 leaves it, and 3 or an atom like it attacks. Protons on N, O, S and halogens are free to move, so the names are of the starting forms.", "total_charge": 0, "method": {"search": "A learned potential (OrbMol-v2), with a correction for the solvent that we fitted to DFT, searched at random for the complexes, intermediates and saddles, with protons passing directly or by way of the other molecules. It kept only paths on which the named etchant breaks the named bond, though a water may bind the centre too, and which leave the cluster's other bonds whole. So an attack by another of the molecules, on another bond or on a capping group may be faster. Most of that search ran on a quicker network that we taught to copy the potential, which then refined the lowest. All structures are closed shells, so no path by way of radicals, or of the solid's own electrons and holes, was searched.", "structures_and_vibrations": "B3LYP-D4 in PySCF, in a C-PCM continuum of water with SMD's radii (but at least 2 Å for metals), then converged the lowest candidates, followed each saddle downhill to both its ends by relaxations in short steps, and gave the vibrations, by differences of its forces. Its basis is def2-SVP on H to F, and def2-TZVP on heavier atoms without the main groups' f functions, with diffuse functions on N, chalcogens and halogens. Every structure, vibration and energy here is from DFT or beyond. ", "energies": "Final energies are single points by PySCF, in the def2-TZVPD basis with density fitting, in SMD's continuum of water at 25 °C, with SMD18's radii for Br and I and at least 2 Å for each metal. Elements past Kr have def2's scalar-relativistic core potentials, and there is no other relativity, no spin–orbit coupling and no counterpoise correction. The second continuum is C-PCM, with 1.2 times the van der Waals radii (1.32 Å for H, and at least 2.4 Å for metals) and no surface tensions. The values in a vacuum are on the same structures. There most ions with two or more negative charges don't bind their last electrons, which only the basis holds in. CCSD(T) is a composite estimate of its basis limit in a vacuum, with ωB97M-V's solvation energy added: Hartree–Fock in quadruple zeta, MP2's correlation extrapolated from triple and quadruple zeta (both by PySCF), and Psi4's DLPNO-CCSD(T) less its local MP2 in triple zeta, with its normal cut-offs, but for a tight one on pairs and looser ones on triples. The bases are jun-cc-pV(n+d)Z for H, B to F and Al to Cl, cc-pwCVnZ for the d block, and aug-cc-pwCVnZ less its highest diffuse shell for the heavier p block, with core potentials from Cu on. The d block's outer cores and the heavier p block's d shells are correlated, and other cores are frozen. On 14 small reactions of ours, the local approximation was 0.014 eV (0.6% of their mean size) from canonical CCSD(T) on average, and at most 0.04 eV (3%), and bound every complex a little too weakly.", "charges_and_bond_orders": "Charges, Wiberg's bond orders (both in intrinsic atomic orbitals) and frontier levels are ωB97M-V's in SMD. Atoms are numbered by their lines in that point's own structure, and angles are in degrees.", "free_energies": "A free energy adds to each method's energy the zero-point and thermal terms of a rigid rotor and harmonic oscillator, with Grimme's free-rotor entropy for soft modes, at 1 mol/L. Each state is the lowest arrangement that was found for it, with no symmetry number or entropy of conformers, so values are for one bond. Changes of conformer and of hydrogen bonds, the moves of protons away from an intermediate's centre or within the reactants' and products' complexes, and a metal's uptake of water are all taken to be fast.", "barriers_and_rates": "The barrier is the largest rise in free energy along the path, from the separate reactants, their complex, or any intermediate that is reached before that rise's top. B3LYP-D4, with estimated thermal terms, judges which minima off the path are so reached. But where such a minimum seemed deep enough to raise the barrier, and its way in lay within about 30 kJ/mol of that top, ωB97M-V at 25 °C settles it for all methods. Every method's barrier is along the path that is lowest by ωB97M-V, which needn't be its own lowest. Rates are Eyring's, with no tunnelling or recrossing. The continuum is that of pure water at 25 °C at every temperature, which is a rough stand-in for a hot or concentrated bath, and its own entropy is counted in the energy. Bringing molecules together costs a gas's entropy here, so a barrier from the separate reactants probably grows too fast with temperature, by roughly 15 kJ/mol in 100 K, and these rates give no reliable activation energy."}, "known_errors": "These calculations missed their check against measurements, in every method. On 31 measured rates of molecules in water, ωB97M-V's barriers are 13 kJ/mol (17%) off on average, which is over a hundredfold in rate. It orders 49 of 53 clearly different pairs of molecules' rates rightly, but its differences are about as far off as the measured ones are large. Against 19 etch rates of Si, Ge and their compounds, each taken as one site's barrier, it's 27 kJ/mol (30%) off, and orders only 16 of 21 clear pairs rightly, so it doesn't predict selectivities. Its 22 activation energies are 30 kJ/mol (51%) too low on average. No molecule tested an oxidation, fluoride's attack on Si, or any bond of Si or Ge but Si–O, and nothing tested HfO₂, ZrO₂, a low-k film or any III–V compound but AlN. For Si–O bonds, ωB97M-V's barriers are 13 kJ/mol (19%) too high on average for four methylsiloxanes with H₃O⁺ and OH⁻, but 30 (30%) too low against six etch rates of silica. Water's own path also runs in such a bath, so a barrier above water's doesn't mean that this etchant slows the step. In our own tests, three new searches in place of the one, with an earlier and less thorough way of following them up, moved 102 barriers by 4 kJ/mol (6%) on average, 13 of them by over 10, and by at most 26. Converging and vibrating the structures again in a triple-zeta basis on every atom moved 21 smaller cases' barriers by 1.2 kJ/mol (1.4%) on average, and by at most 4. The forces leave out the grid's response. Adding it, on a finer grid, moved 34 structures' free energies by 0.3 kJ/mol on average (0.4% of a typical barrier), and by at most 3.", "separate_reactants": {"about": "The zero of every level is the cluster alone at 1 mol/L, and the etchant together with its waters at 1 mol/L, each in the continuum.", "cluster": {"centre": "Si2", "centre's_charge": 2.02, "centre's_neighbours": [{"atoms": "Si2–O7", "group": "O(Si), which leaves", "length_ang": 1.605, "bond_order": 0.75, "charge": -1.02, "hydrogen_bonds_accepted": 0}, {"atoms": "Si2–F1", "group": "F", "length_ang": 1.605, "bond_order": 0.63, "charge": -0.58, "hydrogen_bonds_accepted": 0, "angle_from_the_leaving_atom": 107}, {"atoms": "Si2–O3", "group": "O(Si)", "length_ang": 1.606, "bond_order": 0.75, "charge": -1.02, "hydrogen_bonds_accepted": 0, "angle_from_the_leaving_atom": 112}, {"atoms": "Si2–O5", "group": "O(Si)", "length_ang": 1.606, "bond_order": 0.75, "charge": -1.02, "hydrogen_bonds_accepted": 0, "angle_from_the_leaving_atom": 112}], "highest_filled_eV": -11.24, "lowest_empty_eV": 0.705}, "etchant_with_its_waters": {"molecules": "HF + 4 H₂O", "highest_filled_eV": -11.544, "imaginary_modes_counted_as_real_per_cm": ["13i"]}}, "mechanism": "associative: the centre takes a new group, and the bond breaks afterwards", "lowest_path_found": [{"point": "the reactants' complex", "molecules": "Si₄H₉O₃F + HF + 4 H₂O", "free_energy_at_25_C_kJ_per_mol": {"ωB97M-V": 27.2, "PBE0-D3(BJ)": 30.2, "r²SCAN-D4": 24.1, "LC-ωPBE-D3(BJ)": 28.9, "ωB97M-V in C-PCM": 38.8}, "energy_without_thermal_terms_by_ωB97M-V_kJ_per_mol": -37.5, "centre": "Si2", "centre's_charge": 2.0, "centre's_neighbours": [{"atoms": "Si2–O7", "group": "O(Si), which leaves", "length_ang": 1.619, "bond_order": 0.73, "charge": -1.01, "hydrogen_bonds_accepted": 1}, {"atoms": "Si2–F1", "group": "F", "length_ang": 1.609, "bond_order": 0.63, "charge": -0.58, "hydrogen_bonds_accepted": 0, "angle_from_the_leaving_atom": 106}, {"atoms": "Si2–O3", "group": "O(Si)", "length_ang": 1.602, "bond_order": 0.76, "charge": -1.01, "hydrogen_bonds_accepted": 0, "angle_from_the_leaving_atom": 112}, {"atoms": "Si2–O5", "group": "O(Si)", "length_ang": 1.599, "bond_order": 0.76, "charge": -1.01, "hydrogen_bonds_accepted": 0, "angle_from_the_leaving_atom": 111}]}, {"point": "saddle 1", "what": "Between the two ends of its descents, Si2–O11 forms.", "unstable_mode_per_cm": "110i", "that_mode_mostly_changes": ["Si2–O11"], "free_energy_at_25_C_kJ_per_mol": {"ωB97M-V": 55.1, "PBE0-D3(BJ)": 62.6, "r²SCAN-D4": 56.3, "LC-ωPBE-D3(BJ)": 60.6, "ωB97M-V in C-PCM": 62.5}, "energy_without_thermal_terms_by_ωB97M-V_kJ_per_mol": -18.8, "centre": "Si2", "centre's_charge": 1.95, "centre's_neighbours": [{"atoms": "Si2–O7", "group": "O(Si), which leaves", "length_ang": 1.64, "bond_order": 0.69, "charge": -1.0, "hydrogen_bonds_accepted": 1}, {"atoms": "Si2–F1", "group": "F", "length_ang": 1.653, "bond_order": 0.56, "charge": -0.61, "hydrogen_bonds_accepted": 0, "angle_from_the_leaving_atom": 98}, {"atoms": "Si2–O3", "group": "O(Si)", "length_ang": 1.619, "bond_order": 0.75, "charge": -1.01, "hydrogen_bonds_accepted": 0, "angle_from_the_leaving_atom": 118}, {"atoms": "Si2–O5", "group": "O(Si)", "length_ang": 1.621, "bond_order": 0.73, "charge": -1.01, "hydrogen_bonds_accepted": 0, "angle_from_the_leaving_atom": 116}, {"atoms": "Si2–O11", "group": "OH₂", "length_ang": 2.281, "bond_order": 0.21, "charge": -0.74, "hydrogen_bonds_accepted": 0, "angle_from_the_leaving_atom": 83}]}, {"point": "intermediate 1", "what": "an adduct", "molecules": "Si₄H₁₁O₄F + HF + 3 H₂O", "free_energy_at_25_C_kJ_per_mol": {"ωB97M-V": 46.9, "PBE0-D3(BJ)": 52.3, "r²SCAN-D4": 43.9, "LC-ωPBE-D3(BJ)": 49.9, "ωB97M-V in C-PCM": 56.7}, "energy_without_thermal_terms_by_ωB97M-V_kJ_per_mol": -30.2, "centre": "Si2", "centre's_charge": 1.91, "centre's_neighbours": [{"atoms": "Si2–O7", "group": "O(Si), which leaves", "length_ang": 1.671, "bond_order": 0.66, "charge": -1.0, "hydrogen_bonds_accepted": 1}, {"atoms": "Si2–F1", "group": "F", "length_ang": 1.724, "bond_order": 0.48, "charge": -0.61, "hydrogen_bonds_accepted": 0, "angle_from_the_leaving_atom": 92}, {"atoms": "Si2–O3", "group": "O(Si)", "length_ang": 1.648, "bond_order": 0.7, "charge": -1.02, "hydrogen_bonds_accepted": 0, "angle_from_the_leaving_atom": 118}, {"atoms": "Si2–O5", "group": "O(Si)", "length_ang": 1.648, "bond_order": 0.7, "charge": -1.02, "hydrogen_bonds_accepted": 0, "angle_from_the_leaving_atom": 118}, {"atoms": "Si2–O11", "group": "OH₂", "length_ang": 1.864, "bond_order": 0.42, "charge": -0.7, "hydrogen_bonds_accepted": 0, "angle_from_the_leaving_atom": 90}]}, {"point": "saddle 2", "what": "Between the two ends of its descents, Si2–O7 breaks, H24 moves from O9 to O12, H25 moves from F10 to O7 and H28 moves from O12 to O11.", "unstable_mode_per_cm": "518i", "that_mode_mostly_changes": ["O12–H24", "O9–H24"], "free_energy_at_25_C_kJ_per_mol": {"ωB97M-V": 69.8, "PBE0-D3(BJ)": 70.0, "r²SCAN-D4": 57.7, "LC-ωPBE-D3(BJ)": 68.1, "ωB97M-V in C-PCM": 81.7}, "energy_without_thermal_terms_by_ωB97M-V_kJ_per_mol": 2.5, "centre": "Si2", "centre's_charge": 1.92, "centre's_neighbours": [{"atoms": "Si2–O7", "group": "O(Si), which leaves", "length_ang": 1.805, "bond_order": 0.48, "charge": -0.95, "hydrogen_bonds_accepted": 1}, {"atoms": "Si2–F1", "group": "F", "length_ang": 1.702, "bond_order": 0.51, "charge": -0.64, "hydrogen_bonds_accepted": 0, "angle_from_the_leaving_atom": 176}, {"atoms": "Si2–O3", "group": "O(Si)", "length_ang": 1.648, "bond_order": 0.7, "charge": -1.01, "hydrogen_bonds_accepted": 0, "angle_from_the_leaving_atom": 92}, {"atoms": "Si2–O5", "group": "O(Si)", "length_ang": 1.656, "bond_order": 0.68, "charge": -1.0, "hydrogen_bonds_accepted": 0, "angle_from_the_leaving_atom": 88}, {"atoms": "Si2–O9", "group": "OH₂", "length_ang": 1.717, "bond_order": 0.6, "charge": -0.77, "hydrogen_bonds_accepted": 0, "angle_from_the_leaving_atom": 89}], "other_changing_bonds": [{"atoms": "O7–H25", "length_ang": 1.336, "bond_order": 0.3}, {"atoms": "O9–H24", "length_ang": 1.188, "bond_order": 0.43}, {"atoms": "F10–H25", "length_ang": 1.049, "bond_order": 0.51}, {"atoms": "O11–H28", "length_ang": 1.61, "bond_order": 0.15}, {"atoms": "O12–H24", "length_ang": 1.226, "bond_order": 0.4}]}, {"point": "the products' complex", "molecules": "Si₃H₇O₃F + SiH₄O + F⁻ + H₃O⁺ + 2 H₂O", "free_energy_at_25_C_kJ_per_mol": {"ωB97M-V": 38.5, "PBE0-D3(BJ)": 36.3, "r²SCAN-D4": 29.5, "LC-ωPBE-D3(BJ)": 37.8, "ωB97M-V in C-PCM": 50.1}, "energy_without_thermal_terms_by_ωB97M-V_kJ_per_mol": -28.4, "centre": "Si2", "centre's_charge": 2.0, "centre's_neighbours": [{"atoms": "Si2–O7", "group": "OH(Si), which leaves", "length_ang": 3.226, "bond_order": 0, "charge": -0.9, "hydrogen_bonds_accepted": 0}, {"atoms": "Si2–F1", "group": "F", "length_ang": 1.615, "bond_order": 0.62, "charge": -0.59, "hydrogen_bonds_accepted": 0}, {"atoms": "Si2–O3", "group": "O(Si)", "length_ang": 1.603, "bond_order": 0.76, "charge": -1.01, "hydrogen_bonds_accepted": 0}, {"atoms": "Si2–O5", "group": "O(Si)", "length_ang": 1.609, "bond_order": 0.74, "charge": -1.01, "hydrogen_bonds_accepted": 0}, {"atoms": "Si2–O11", "group": "OH", "length_ang": 1.617, "bond_order": 0.77, "charge": -0.91, "hydrogen_bonds_accepted": 1}], "imaginary_modes_counted_as_real_per_cm": ["15i"]}], "barrier": {"at_25_C_kJ_per_mol": {"ωB97M-V": 69.8, "PBE0-D3(BJ)": 70.0, "r²SCAN-D4": 57.7, "LC-ωPBE-D3(BJ)": 68.1, "ωB97M-V in C-PCM": 81.7}, "range_over_the_methods_kJ_per_mol": 24.0, "that_range_as_percent_of_ωB97M-V's_barrier": 34, "by_ωB97M-V_it_runs": "from the separate reactants to saddle 2", "its_parts_by_ωB97M-V_kJ_per_mol": {"energy_in_a_vacuum": 19.6, "the_continuum": -17.1, "zero_point_energy": 2.1, "thermal_enthalpy": -4.9, "minus_T_times_entropy": 70.1}, "the_same_rise_by_the_structures'_B3LYP-D4_kJ_per_mol": 78.2}, "rates": [{"celsius": 25, "barrier_by_ωB97M-V_kJ_per_mol": 69.8, "log10_of_the_rate_per_second_with_1_mol_per_L_of_etchant": {"ωB97M-V": 0.6, "PBE0-D3(BJ)": 0.5, "r²SCAN-D4": 2.7, "LC-ωPBE-D3(BJ)": 0.9, "ωB97M-V in C-PCM": -1.5}, "log10_of_the_dilute_rate_constant_from_the_separate_reactants_by_ωB97M-V_L_per_mol_s": 0.6}, {"celsius": 80, "barrier_by_ωB97M-V_kJ_per_mol": 82.2, "log10_of_the_rate_per_second_with_1_mol_per_L_of_etchant": {"ωB97M-V": 0.7, "PBE0-D3(BJ)": 0.7, "r²SCAN-D4": 2.5, "LC-ωPBE-D3(BJ)": 1.0, "ωB97M-V in C-PCM": -1.1}}], "another_path": {"mechanism": "associative: the centre takes a new group, and the bond breaks afterwards", "points": ["the reactants' complex", "saddle 1", "intermediate 1", {"point": "saddle 3", "what": "Between the two ends of its descents, H24 moves from O9 to O12.", "unstable_mode_per_cm": "389i", "that_mode_mostly_changes": ["O9–H24", "O12–H24"], "free_energy_at_25_C_kJ_per_mol": {"ωB97M-V": 62.4, "PBE0-D3(BJ)": 63.6, "r²SCAN-D4": 52.0, "LC-ωPBE-D3(BJ)": 61.0, "ωB97M-V in C-PCM": 71.5}, "energy_without_thermal_terms_by_ωB97M-V_kJ_per_mol": -1.7, "note": "By ωB97M-V, with the thermal terms, it lies under a neighbouring minimum, and so is no barrier from that side.", "centre": "Si2", "centre's_charge": 1.91, "centre's_neighbours": [{"atoms": "Si2–O7", "group": "O(Si), which leaves", "length_ang": 1.779, "bond_order": 0.5, "charge": -0.96, "hydrogen_bonds_accepted": 1}, {"atoms": "Si2–F1", "group": "F", "length_ang": 1.73, "bond_order": 0.48, "charge": -0.63, "hydrogen_bonds_accepted": 0, "angle_from_the_leaving_atom": 177}, {"atoms": "Si2–O3", "group": "O(Si)", "length_ang": 1.657, "bond_order": 0.69, "charge": -1.02, "hydrogen_bonds_accepted": 0, "angle_from_the_leaving_atom": 91}, {"atoms": "Si2–O5", "group": "O(Si)", "length_ang": 1.661, "bond_order": 0.67, "charge": -1.01, "hydrogen_bonds_accepted": 0, "angle_from_the_leaving_atom": 90}, {"atoms": "Si2–O9", "group": "OH", "length_ang": 1.698, "bond_order": 0.63, "charge": -0.79, "hydrogen_bonds_accepted": 1, "angle_from_the_leaving_atom": 89}], "other_changing_bonds": [{"atoms": "O9–H24", "length_ang": 1.24, "bond_order": 0.38}, {"atoms": "O12–H24", "length_ang": 1.171, "bond_order": 0.45}]}, {"point": "intermediate 2", "what": "an adduct", "molecules": "Si₄H₁₀O₄F⁻ + HF + H₃O⁺ + 2 H₂O", "free_energy_at_25_C_kJ_per_mol": {"ωB97M-V": 69.9, "PBE0-D3(BJ)": 68.2, "r²SCAN-D4": 58.2, "LC-ωPBE-D3(BJ)": 68.0, "ωB97M-V in C-PCM": 82.4}, "energy_without_thermal_terms_by_ωB97M-V_kJ_per_mol": -9.1, "centre": "Si2", "centre's_charge": 1.9, "centre's_neighbours": [{"atoms": "Si2–O7", "group": "O(Si), which leaves", "length_ang": 1.773, "bond_order": 0.52, "charge": -0.98, "hydrogen_bonds_accepted": 1}, {"atoms": "Si2–F1", "group": "F", "length_ang": 1.745, "bond_order": 0.47, "charge": -0.63, "hydrogen_bonds_accepted": 0, "angle_from_the_leaving_atom": 178}, {"atoms": "Si2–O3", "group": "O(Si)", "length_ang": 1.679, "bond_order": 0.65, "charge": -1.0, "hydrogen_bonds_accepted": 1, "angle_from_the_leaving_atom": 92}, {"atoms": "Si2–O5", "group": "O(Si)", "length_ang": 1.664, "bond_order": 0.67, "charge": -1.0, "hydrogen_bonds_accepted": 0, "angle_from_the_leaving_atom": 89}, {"atoms": "Si2–O11", "group": "OH", "length_ang": 1.682, "bond_order": 0.68, "charge": -0.85, "hydrogen_bonds_accepted": 1, "angle_from_the_leaving_atom": 89}]}, {"point": "saddle 4", "what": "Between the two ends of its descents, H31 moves from O13 to O7.", "unstable_mode_per_cm": "537i", "that_mode_mostly_changes": ["O13–H31", "O7–H31"], "free_energy_at_25_C_kJ_per_mol": {"ωB97M-V": 63.3, "PBE0-D3(BJ)": 63.8, "r²SCAN-D4": 53.1, "LC-ωPBE-D3(BJ)": 62.5, "ωB97M-V in C-PCM": 71.1}, "energy_without_thermal_terms_by_ωB97M-V_kJ_per_mol": -7.4, "note": "By ωB97M-V, with the thermal terms, it lies under a neighbouring minimum, and so is no barrier from that side.", "centre": "Si2", "centre's_charge": 1.91, "centre's_neighbours": [{"atoms": "Si2–O7", "group": "OH(Si), which leaves", "length_ang": 1.826, "bond_order": 0.45, "charge": -0.9, "hydrogen_bonds_accepted": 0}, {"atoms": "Si2–F1", "group": "F", "length_ang": 1.72, "bond_order": 0.5, "charge": -0.62, "hydrogen_bonds_accepted": 0, "angle_from_the_leaving_atom": 177}, {"atoms": "Si2–O3", "group": "O(Si)", "length_ang": 1.652, "bond_order": 0.69, "charge": -1.02, "hydrogen_bonds_accepted": 0, "angle_from_the_leaving_atom": 90}, {"atoms": "Si2–O5", "group": "O(Si)", "length_ang": 1.656, "bond_order": 0.68, "charge": -1.0, "hydrogen_bonds_accepted": 0, "angle_from_the_leaving_atom": 87}, {"atoms": "Si2–O11", "group": "OH", "length_ang": 1.688, "bond_order": 0.66, "charge": -0.85, "hydrogen_bonds_accepted": 2, "angle_from_the_leaving_atom": 88}], "other_changing_bonds": [{"atoms": "O7–H31", "length_ang": 1.203, "bond_order": 0.42}, {"atoms": "O13–H31", "length_ang": 1.217, "bond_order": 0.41}]}, {"point": "intermediate 3", "what": "an adduct", "molecules": "Si₄H₁₁O₄F + HF + 3 H₂O", "free_energy_at_25_C_kJ_per_mol": {"ωB97M-V": 64.7, "PBE0-D3(BJ)": 66.6, "r²SCAN-D4": 61.1, "LC-ωPBE-D3(BJ)": 64.5, "ωB97M-V in C-PCM": 73.3}, "energy_without_thermal_terms_by_ωB97M-V_kJ_per_mol": -11.2, "centre": "Si2", "centre's_charge": 1.93, "centre's_neighbours": [{"atoms": "Si2–O7", "group": "OH(Si), which leaves", "length_ang": 2.018, "bond_order": 0.32, "charge": -0.85, "hydrogen_bonds_accepted": 0}, {"atoms": "Si2–F1", "group": "F", "length_ang": 1.666, "bond_order": 0.54, "charge": -0.62, "hydrogen_bonds_accepted": 0, "angle_from_the_leaving_atom": 178}, {"atoms": "Si2–O3", "group": "O(Si)", "length_ang": 1.651, "bond_order": 0.69, "charge": -1.0, "hydrogen_bonds_accepted": 1, "angle_from_the_leaving_atom": 87}, {"atoms": "Si2–O5", "group": "O(Si)", "length_ang": 1.64, "bond_order": 0.69, "charge": -1.01, "hydrogen_bonds_accepted": 0, "angle_from_the_leaving_atom": 83}, {"atoms": "Si2–O11", "group": "OH", "length_ang": 1.658, "bond_order": 0.72, "charge": -0.86, "hydrogen_bonds_accepted": 1, "angle_from_the_leaving_atom": 87}]}, {"point": "saddle 5", "what": "Between the two ends of its descents, Si2–O7 breaks.", "unstable_mode_per_cm": "81i", "that_mode_mostly_changes": ["Si2–O7"], "free_energy_at_25_C_kJ_per_mol": {"ωB97M-V": 64.6, "PBE0-D3(BJ)": 68.2, "r²SCAN-D4": 62.9, "LC-ωPBE-D3(BJ)": 66.0, "ωB97M-V in C-PCM": 71.6}, "energy_without_thermal_terms_by_ωB97M-V_kJ_per_mol": -10.3, "note": "By ωB97M-V, with the thermal terms, it lies under a neighbouring minimum, and so is no barrier from that side.", "centre": "Si2", "centre's_charge": 1.94, "centre's_neighbours": [{"atoms": "Si2–O7", "group": "OH(Si), which leaves", "length_ang": 2.167, "bond_order": 0.24, "charge": -0.86, "hydrogen_bonds_accepted": 0}, {"atoms": "Si2–F1", "group": "F", "length_ang": 1.65, "bond_order": 0.56, "charge": -0.61, "hydrogen_bonds_accepted": 0, "angle_from_the_leaving_atom": 178}, {"atoms": "Si2–O3", "group": "O(Si)", "length_ang": 1.641, "bond_order": 0.7, "charge": -1.0, "hydrogen_bonds_accepted": 1, "angle_from_the_leaving_atom": 85}, {"atoms": "Si2–O5", "group": "O(Si)", "length_ang": 1.629, "bond_order": 0.71, "charge": -1.0, "hydrogen_bonds_accepted": 0, "angle_from_the_leaving_atom": 81}, {"atoms": "Si2–O11", "group": "OH", "length_ang": 1.646, "bond_order": 0.74, "charge": -0.86, "hydrogen_bonds_accepted": 1, "angle_from_the_leaving_atom": 85}]}, "the products' complex"], "barrier_at_25_C_kJ_per_mol": {"ωB97M-V": 69.9, "PBE0-D3(BJ)": 68.2, "r²SCAN-D4": 62.9, "LC-ωPBE-D3(BJ)": 68.0, "ωB97M-V in C-PCM": 82.4}}, "net_reaction": {"about": "That bond's reaction with the neutral reagent, between separate molecules in the continuum with no explicit water, each at 1 mol/L but for water, which is pure. Against eight measured equilibria, ωB97M-V's net reactions are 28 kJ/mol (109%) too favourable for the four in which HF replaces a borate's OH, and 6 (47%) off on average for the rest.", "smiles": "F[Si](O[SiH3])(O[SiH3])O[SiH3] + O >> O[SiH3] + O[Si](F)(O[SiH3])O[SiH3]", "free_energy_at_25_C_kJ_per_mol": {"ωB97M-V": 5.2, "PBE0-D3(BJ)": 6.0, "r²SCAN-D4": 4.6, "LC-ωPBE-D3(BJ)": 7.8, "CCSD(T)": 7.5, "ωB97M-V in C-PCM": 6.1}, "energy_without_thermal_terms_by_ωB97M-V_kJ_per_mol": 18.9}, "other_saddles_or_held_points": {"about": "These are the structures' own B3LYP-D4 energies, with no thermal terms, above the reactants' complex. None is on the paths above.", "list": [{"between": ["the products' complex", "intermediate 2"], "is_a_saddle": true, "energy_kJ_per_mol": 34.4, "changing_bonds_ang": ["Si–O 1.87", "O–H 1.25", "O–H 1.17"]}, {"between": ["intermediate 2", "an adduct"], "is_a_saddle": true, "energy_kJ_per_mol": 35.8, "changing_bonds_ang": ["O–H 1.19", "O–H 1.23", "F–H 1.23", "F–H 1.51", "O–H 1.13"]}, {"between": ["the reactants' complex", "intermediate 2"], "is_a_saddle": true, "energy_kJ_per_mol": 40.9, "changing_bonds_ang": ["Si–O 1.94", "O–H 1.16", "O–H 1.27"]}]}, "starts_in_the_search": 9458, "series": ["Si–OSiH₃, with F or OSiH₃ on the centre, in which what changes is the number of OSiH₃ groups on the centre", "Si(OSiH₃)₂R–OSiH₃, in which what changes is the group R on the centre", "Si(OSiH₃)₂F–OSiH₃ with each etchant"], "structures_ang": {"the separate cluster": ["F -1.086 2.367 -0.563", "Si -0.433 0.937 -0.238", "O 0.934 1.213 0.558", "Si 2.558 0.988 0.772", "O -1.490 0.125 0.658", "Si -1.911 -0.629 2.069", "O -0.168 0.209 -1.644", "Si -0.313 -1.086 -2.662", "H 3.202 2.317 0.859", "H 2.765 0.236 2.030", "H 3.104 0.226 -0.376", "H -2.403 -1.984 1.737", "H -2.980 0.158 2.723", "H -0.724 -0.715 2.952", "H 1.004 -1.755 -2.765", "H -0.735 -0.583 -3.988", "H -1.322 -2.026 -2.122"], "the reactants' complex": ["F -2.825 2.038 0.215", "Si -1.707 0.965 -0.218", "O -2.498 -0.253 -0.895", "Si -2.645 -1.828 -1.372", "O -0.909 0.551 1.104", "Si -0.484 0.490 2.694", "O -0.740 1.730 -1.267", "Si -0.261 1.689 -2.863", "O 0.631 -2.824 0.931", "F 0.516 -1.080 -1.203", "O 2.847 -1.458 1.802", "O 1.685 2.663 0.121", "O 2.403 0.088 -0.359", "H -4.094 -2.102 -1.510", "H -2.062 -2.721 -0.347", "H -1.974 -2.023 -2.675", "H 0.918 0.943 2.827", "H -1.379 1.376 3.475", "H -0.615 -0.907 3.164", "H -0.959 0.591 -3.565", "H -0.620 2.992 -3.468", "H 1.203 1.500 -2.907", "H -0.176 -2.763 1.464", "H 0.463 -2.252 0.152", "H 0.764 2.606 -0.190", "H 2.030 -1.993 1.639", "H 2.712 -1.037 2.664", "H 1.353 -0.526 -0.837", "H 2.173 1.025 -0.124", "H 2.630 -0.380 0.491", "H 1.619 2.897 1.059"], "saddle 1": ["F 0.458 0.289 3.052", "Si -0.219 0.147 1.550", "O -1.548 -0.662 1.998", "Si -3.000 -1.235 1.457", "O -0.305 1.718 1.161", "Si 0.373 3.175 1.532", "O 0.984 -0.701 0.826", "Si 1.739 -2.162 1.055", "O -0.472 -2.152 -2.043", "F 1.928 -1.194 -3.022", "O -1.191 -0.010 -0.508", "O 1.975 0.639 -1.466", "O -0.246 2.096 -2.111", "H -2.810 -2.252 0.399", "H -3.648 -1.871 2.629", "H -3.857 -0.132 0.967", "H 1.831 3.020 1.748", "H -0.258 3.731 2.752", "H 0.127 4.078 0.384", "H 0.728 -3.245 1.048", "H 2.690 -2.332 -0.063", "H 2.462 -2.161 2.348", "H 0.407 -1.942 -2.422", "H -0.362 -3.006 -1.598", "H 1.680 0.237 -0.621", "H -0.918 -0.805 -1.032", "H -0.940 0.763 -1.058", "H 1.236 1.246 -1.722", "H 1.967 -0.397 -2.366", "H -0.484 2.101 -3.052", "H -0.325 3.019 -1.821"], "intermediate 1": ["F 0.198 0.094 2.526", "Si -0.381 0.188 0.904", "O -1.729 -0.689 1.268", "Si -2.315 -1.436 2.616", "O -0.342 1.835 0.910", "Si 0.170 3.001 1.958", "O 0.955 -0.636 0.331", "Si 2.117 -1.492 1.162", "O -1.327 -1.944 -2.088", "F 0.959 -1.880 -3.582", "O -1.056 0.317 -0.828", "O 1.856 -0.114 -2.235", "O 0.165 2.041 -2.493", "H -3.593 -2.078 2.227", "H -1.377 -2.475 3.103", "H -2.573 -0.456 3.698", "H -0.019 4.302 1.274", "H 1.606 2.826 2.285", "H -0.629 2.984 3.206", "H 1.493 -2.513 2.034", "H 2.935 -2.159 0.122", "H 2.980 -0.592 1.959", "H -0.570 -2.014 -2.710", "H -2.123 -1.990 -2.640", "H 1.548 -0.312 -1.318", "H -0.639 0.985 -1.436", "H -1.182 -0.549 -1.338", "H 1.380 0.718 -2.463", "H 1.366 -1.107 -3.015", "H -0.290 2.245 -3.326", "H 0.415 2.899 -2.114"], "saddle 2": ["F -1.219 2.081 -0.890", "Si -0.397 0.601 -0.721", "O 1.020 1.382 -0.407", "Si 2.652 1.244 -0.324", "O -0.804 0.125 -2.254", "Si -1.600 0.760 -3.550", "O 0.360 -1.020 -0.476", "Si 0.458 -2.243 -1.601", "O -1.432 0.272 0.608", "F 1.333 -1.360 1.673", "O 0.924 0.852 3.302", "O -1.362 1.804 2.463", "O -1.445 -1.991 1.964", "H 3.253 2.343 -1.118", "H 3.085 1.376 1.088", "H 3.121 -0.055 -0.863", "H -3.021 1.028 -3.222", "H -1.530 -0.251 -4.631", "H -0.953 2.013 -4.009", "H 1.194 -3.335 -0.915", "H -0.880 -2.744 -1.989", "H 1.223 -1.836 -2.800", "H -1.422 -0.640 1.033", "H -1.480 1.054 1.501", "H 0.926 -1.221 0.716", "H 1.655 1.459 3.106", "H 1.089 0.068 2.735", "H -0.490 1.494 2.877", "H -2.064 1.626 3.111", "H -0.491 -2.103 2.129", "H -1.704 -2.781 1.463"], "the products' complex": ["F -3.186 0.901 -1.541", "Si -1.793 0.283 -1.007", "O -1.255 -0.644 -2.199", "Si -0.230 -1.760 -2.856", "O -2.160 -0.550 0.320", "Si -3.033 -0.788 1.700", "O 0.982 -1.134 -0.171", "Si 0.715 -1.946 1.236", "O 0.031 1.994 1.902", "F 2.933 0.659 -0.314", "O -0.827 1.533 -0.661", "O 2.577 1.797 1.715", "O 1.352 1.968 -2.019", "H 1.119 -1.187 -3.043", "H -0.192 -2.990 -2.039", "H -0.796 -2.088 -4.188", "H -2.846 -2.193 2.121", "H -2.543 0.130 2.754", "H -4.465 -0.521 1.428", "H 0.142 -1.070 2.291", "H -0.241 -3.033 0.932", "H 1.979 -2.526 1.763", "H -0.327 1.817 0.997", "H -0.308 1.272 2.455", "H 2.781 1.265 0.723", "H -0.004 1.706 -1.224", "H 1.720 -0.481 -0.228", "H 1.557 1.895 1.815", "H 2.953 2.693 1.685", "H 1.346 1.511 -2.874", "H 2.019 1.486 -1.472"], "saddle 3": ["F 0.757 -1.795 -1.314", "Si 0.335 -0.227 -0.719", "O 1.897 0.299 -0.887", "Si 3.294 -0.391 -1.422", "O -0.774 -0.026 -1.940", "Si -1.312 -0.912 -3.220", "O -0.147 1.346 -0.041", "Si -1.445 2.272 -0.503", "O -0.132 -0.957 0.741", "F 1.331 2.303 1.596", "O -0.412 1.912 3.641", "O -1.522 -0.145 2.534", "O 0.103 -3.564 1.137", "H 4.350 0.645 -1.319", "H 3.681 -1.553 -0.585", "H 3.179 -0.821 -2.837", "H -0.213 -1.200 -4.173", "H -2.343 -0.094 -3.902", "H -1.923 -2.187 -2.772", "H -1.484 3.400 0.461", "H -1.287 2.823 -1.868", "H -2.716 1.518 -0.402", "H -0.010 -1.945 0.848", "H -0.846 -0.496 1.645", "H 0.721 1.889 0.881", "H 0.267 2.174 2.980", "H -1.003 2.678 3.717", "H -2.402 0.093 2.193", "H -1.130 0.690 2.970", "H 0.750 -3.969 0.536", "H 0.436 -3.762 2.027"], "intermediate 2": ["F 0.543 2.462 0.404", "Si 0.412 0.765 0.020", "O -0.564 1.134 -1.296", "Si -0.600 2.501 -2.237", "O 2.059 0.686 -0.201", "Si 3.348 1.697 -0.044", "O 0.303 -0.976 -0.299", "Si 1.585 -1.983 -0.595", "O -3.139 0.028 -1.094", "F -2.269 -2.859 2.098", "O -0.329 0.506 1.508", "O -0.359 -1.720 2.890", "O -1.953 -2.097 -0.336", "H -1.348 3.597 -1.575", "H -1.305 2.127 -3.485", "H 0.774 2.950 -2.559", "H 3.260 2.838 -0.987", "H 4.557 0.900 -0.362", "H 3.461 2.212 1.343", "H 2.542 -2.036 0.534", "H 2.299 -1.645 -1.849", "H 0.984 -3.333 -0.755", "H -0.458 1.310 2.033", "H -2.278 0.498 -1.174", "H -3.630 0.506 -0.407", "H -2.166 -2.409 0.594", "H -0.321 -0.850 2.383", "H -1.403 -2.344 2.506", "H -0.425 -1.490 3.831", "H -2.573 -1.318 -0.585", "H -1.004 -1.657 -0.304"], "saddle 4": ["F 0.910 2.283 0.952", "Si 0.656 0.688 0.361", "O 0.648 0.036 1.878", "Si 0.714 0.625 3.415", "O 2.052 0.737 -0.528", "Si 3.316 1.771 -0.751", "O 0.365 -0.969 -0.350", "Si 1.362 -1.726 -1.463", "O -2.802 -0.028 1.456", "F -2.768 -2.167 -2.005", "O -0.835 1.146 -0.285", "O -1.854 -0.001 -2.501", "O -1.606 -2.148 0.411", "H -0.384 1.589 3.667", "H 2.017 1.284 3.679", "H 0.564 -0.532 4.329", "H 2.860 3.042 -1.364", "H 4.262 1.095 -1.669", "H 3.997 2.057 0.535", "H 2.700 -2.004 -0.899", "H 1.466 -0.957 -2.720", "H 0.680 -3.014 -1.740", "H -1.023 2.094 -0.202", "H -3.731 0.091 1.203", "H -2.292 0.548 0.850", "H -2.151 -1.451 0.885", "H -1.497 0.435 -1.679", "H -2.524 0.603 -2.857", "H -2.395 -1.229 -2.228", "H -2.104 -2.331 -0.422", "H -0.603 -1.567 0.043"], "intermediate 3": ["F 1.034 2.195 -0.529", "Si 0.709 0.566 -0.403", "O -0.052 0.696 1.056", "Si -0.103 -0.170 2.470", "O 2.270 0.064 -0.417", "Si 3.789 0.713 -0.423", "O 0.342 -1.416 -0.311", "Si 1.522 -2.617 -0.442", "O -1.960 2.810 1.001", "F -3.846 -0.189 -0.945", "O -0.209 0.578 -1.783", "O -2.651 1.818 -1.409", "O -2.101 -2.134 -0.275", "H -1.179 -1.185 2.419", "H -0.387 0.799 3.552", "H 1.201 -0.830 2.705", "H 4.010 1.497 -1.662", "H 4.738 -0.421 -0.370", "H 3.978 1.585 0.760", "H 2.446 -2.553 0.705", "H 2.241 -2.493 -1.725", "H 0.764 -3.890 -0.409", "H -0.498 -0.282 -2.122", "H -1.563 3.695 0.993", "H -1.208 2.193 1.110", "H -2.334 -2.388 0.632", "H -1.763 1.484 -1.682", "H -2.476 2.278 -0.543", "H -3.333 0.714 -1.144", "H -2.731 -1.412 -0.511", "H -0.651 -1.703 -0.297"], "saddle 5": ["F 1.169 2.207 -0.569", "Si 0.798 0.629 -0.259", "O -0.245 0.906 0.978", "Si -0.524 0.234 2.473", "O 2.286 0.094 0.132", "Si 3.827 0.645 0.359", "O 0.334 -1.459 0.086", "Si 1.493 -2.643 0.341", "O -2.631 2.037 -0.139", "F -3.815 -0.041 -0.055", "O 0.177 0.356 -1.759", "O -1.722 2.187 -2.660", "O -2.115 -2.132 -0.363", "H -0.989 1.335 3.347", "H 0.728 -0.346 3.006", "H -1.574 -0.803 2.383", "H 4.348 1.232 -0.899", "H 4.648 -0.522 0.751", "H 3.847 1.665 1.433", "H 2.193 -2.404 1.619", "H 2.454 -2.677 -0.782", "H 0.758 -3.930 0.406", "H -0.117 -0.542 -1.967", "H -2.360 2.191 -1.088", "H -1.790 1.850 0.326", "H -2.730 -1.370 -0.260", "H -0.976 1.573 -2.478", "H -1.306 3.027 -2.906", "H -3.308 0.871 -0.097", "H -2.226 -2.428 -1.280", "H -0.631 -1.742 -0.081"]}, "run_times": ["search by a learned potential (OrbMol-v2) plus a model of solvation (31 atoms): 1,079 s on 32 vCPUs (AMD EPYC).", "convergence of saddles, with the descents to their ends, by B3LYP-D4 in C-PCM water, in PySCF, 8 runs (31 atoms): 443 to 909 s each on 16 vCPUs (AMD EPYC, Intel Xeon).", "relaxation of the lowest candidates by B3LYP-D4 in C-PCM water, in PySCF, 6 runs (31 atoms): 452 to 686 s each on 16 vCPUs (AMD EPYC, Intel Xeon).", "vibrations by B3LYP-D4 in C-PCM water, in PySCF, 10 runs (31 atoms): 805 to 1,107 s each on 32 vCPUs (AMD EPYC, Intel Xeon).", "def2-TZVPD single points in PySCF, in four functionals in SMD water, and in ωB97M-V also in C-PCM and a vacuum, 11 runs (31 atoms): 663 to 906 s each on 8 vCPUs (AMD EPYC, Intel Xeon).", "search by a learned potential (OrbMol-v2) plus a model of solvation, 4 runs (14 to 17 atoms): 109 to 386 s each on 16 vCPUs (AMD EPYC, Intel Xeon).", "relaxation of the lowest candidates by B3LYP-D4 in C-PCM water, in PySCF (17 atoms): 213 s on 8 vCPUs (AMD EPYC).", "vibrations by B3LYP-D4 in C-PCM water, in PySCF, 2 runs (14 to 17 atoms): 130 to 227 s each on 16 vCPUs (AMD EPYC).", "relaxation of the lowest candidates by B3LYP-D4 in C-PCM water, in PySCF, 5 runs (3 to 14 atoms): 17 to 327 s each on 4 vCPUs (AMD EPYC).", "vibrations by B3LYP-D4 in C-PCM water, in PySCF, 4 runs (3 to 14 atoms): 7 to 233 s each on 4 vCPUs (AMD EPYC).", "def2-TZVPD single points in PySCF, in four functionals in SMD water, and in ωB97M-V also in C-PCM and a vacuum, 6 runs (3 to 17 atoms): 18 to 256 s each on 4 vCPUs (AMD EPYC).", "search by a learned potential (OrbMol-v2) plus a model of solvation, 2 runs (3 to 6 atoms): 10 to 18 s each on 4 vCPUs (AMD EPYC)."]}